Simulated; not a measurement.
{"formula": "MgNi2(PO4)2", "space_group": "C2/c", "property": "refractive index and optical absorption", "method": {"name": "r²SCAN+U by independent particles, moved to HSE06's gap, without excitons, local fields, phonons or spin–orbit coupling", "program": "dft", "known_error": "We have no test on magnets, and in our tests on 54 other crystals with direct gaps over 1.2 eV, it missed the refractive index measured below the gap by 3% on average."}, "notes": ["In a magnet one shift for all transitions is crude, and those within an ion's own shell, which colour many such crystals, are missing.", "The onsets share the error of HSE06's gap. In our tests on 44 magnetic insulators of 3d metals, HSE06 missed the measured gap, mostly an edge of absorption, by 0.7 eV on average, and was usually too wide.", "The remaining notes are on the crystal's structure and ground state.", "In our tests on oxides of divalent Mn or Ni, the gap in r²SCAN with a U was mostly too narrow, by up to 1.8 eV.", "r²SCAN+U can choose the wrong magnetic order, or give one to a crystal that really has none."], "caution": "The crystal's structure or ground state is in some doubt; see the notes after the results.", "values": {"refractive_index_at_long_wavelengths": 1.71, "electronic_permittivity": 2.92, "refractive_index_at_589_nm": 1.73, "refractive_index_at_589_nm_by_polarisation": {"nearly perpendicular to the bc plane": 1.72, "at 3° from b": 1.73, "at 6° from c": 1.73}, "birefringence_at_long_wavelengths": 0.011, "birefringence_at_589_nm": 0.012, "abbe_number": 54, "onset_of_direct_absorption_at_1_per_μm_eV": 5.04, "onset_above_band_gap_eV": 0.27, "onset_of_direct_absorption_at_10_per_μm_eV": 5.47, "direct_absorption_at_589_nm_per_μm": 0, "efficiency_of_an_ideal_solar_cell_0.5_μm_thick_by_direct_absorption_percent": 0.0}, "structure": {"cell": {"a": 15.825, "b": 4.767, "c": 16.877, "beta": 117.7}, "sites": [["Mg", "8f", 0.1686, 0.1596, 0.1605], ["Ni", "4c", 0.25, 0.25, 0], ["Ni", "4e", 0, 0.099, 0.25], ["Ni", "8f", 0.0902, 0.1932, 0.4623], ["P", "8f", 0.0234, 0.3005, 0.6168], ["P", "8f", 0.218, 0.2168, 0.3677], ["O", "8f", 0.0398, 0.3775, 0.1204], ["O", "8f", 0.065, 0.1685, 0.7098], ["O", "8f", 0.0846, 0.2445, 0.9407], ["O", "8f", 0.0784, 0.1546, 0.5732], ["O", "8f", 0.1148, 0.2245, 0.3544], ["O", "8f", 0.2255, 0.3336, 0.2868], ["O", "8f", 0.2249, 0.0943, 0.5499], ["O", "8f", 0.2402, 0.4191, 0.1092]], "relaxed_in": "r²SCAN+U (U = 2.4 eV on Ni)", "starting_structure": "a calculated one from the Materials Project"}, "ground_state": {"method": "r²SCAN+U", "program": "dft", "energy_above_hull_meV_per_atom": 37, "magnetic_order": "antiferromagnetic"}, "notes_on_the_results": {"notes": ["Every transition is moved up by 1.26 eV, which makes the least direct gap 4.78 eV, as in HSE06. That is also its band gap, to within 0.02 eV.", "The transition across r²SCAN+U's least direct gap is forbidden or nearly so: its Kane energy 2|p|²/m is under 0.01 eV. The first transition at that point whose mean Kane energy is 1 eV or more lies 2.23 eV higher.", "Some polarisation reaches 1 per μm at 4.93 eV, and at 5.14 eV all of them do, a spread of 0.21 eV. The first polarisation lies nearly perpendicular to the ac plane and the last at 21° from a, 76° apart. In between, the strongest absorption falls back to 1.2 per μm, at 5.01 eV.", "Up to 12 eV, the mean ε₂, smoothed by 0.1 eV, has a peak of 0.89 at 7.0 eV.", "The remaining notes are on the crystal's structure and ground state.", "The crystal's relaxation moved far from the starting structure."]}, "run_times": {"this_property": ["HSE06 single point with band energies (104 atoms, 4 k-points, bands at 1 k-point, spin-polarised): 1.9 min on 32 vCPUs (Intel Xeon).", "r²SCAN+U single point with independent-particle optics (104 atoms, 60 k-points, 759 bands, k·p interpolation between the k-points, spin-polarised): 13 min on 32 vCPUs (Intel Xeon).", "r²SCAN+U single point with independent-particle optics (104 atoms, 60 k-points, 1 k-point for the optics, 241 empty bands, spin-polarised): 17 min on 32 vCPUs (Intel Xeon).", "Together these used 17 vCPU-hours."]}}